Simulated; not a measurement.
{"formula": "Zr8Pd3Zn", "space_group": "P4/mmm", "property": "surface energy and work function", "of": {"face": "(1 0 0)", "terminations": ["half a plane of Zr4Pd2, with Zr4PdZn at 1.66 Å beneath it as cut", "half a plane of Zr4Pd2, with Zr4PdZn at 1.66 Å beneath it as cut"]}, "method": {"name": "r²SCAN on a slab", "program": "dft", "known_error": "In our r²SCAN tests, work functions were 0.2 eV too low on average and up to 0.7 (37 faces of 16 crystals), and five elements' mean surface energies within 21% of measurement; compounds' are untested."}, "notes": ["The surface stress is rough: in our test on one face of a metal, it went from 0.8 to 1.9 N/m with the mesh and the thickness.", "The cut leaves half of one plane on each side, and a face that ends in a whole plane can have very different values.", "The cut breaks 22.1 Zr–Zr (3.10 to 3.32 Å), 16.6 Zr–Pd (2.90 to 2.91 Å), 5.5 Zr–Zn (2.91 Å), 4.1 Pd–Pd (3.32 Å) and 1.4 Zn–Zn (3.32 Å) bonds per nm², for the two new faces together.", "The slab's two sides end in the same planes, but their atoms may lie differently, so its energy and stress are their means, and any pair of numbers has one for each.", "The slab is bare and stoichiometric. A learned potential (PET-OMat) chose its cut and starting positions, from which r²SCAN relaxed it, with its middle held. A reconstruction may have been missed, and no other thickness was tried."], "structure": {"cell": {"a": 3.325, "c": 21.784}, "sites": [["Zr", "2g", 0, 0, 0.171], ["Zr", "2g", 0, 0, 0.3276], ["Zr", "2h", 0.5, 0.5, 0.0781], ["Zr", "2h", 0.5, 0.5, 0.4215], ["Pd", "1a", 0, 0, 0], ["Pd", "2h", 0.5, 0.5, 0.2492], ["Zn", "1b", 0, 0, 0.5]], "relaxed_in": "r²SCAN", "starting_structure": "a guess, made by putting other elements into another crystal's structure, and relaxing or resizing it with learned potentials", "slab": {"atoms": 48, "thickness_A": 13.3, "surface_cell": {"a": 3.32, "b": 21.78, "gamma": 90.0}}}, "values": {"mean_surface_energy_J_per_m2": 2.0, "work_function_eV": [3.65, 3.62], "mean_tensile_surface_stress_averaged_over_directions_N_per_m": 1.9, "outer_atoms_move_out_from_slab_middle_A": [{"Zr": -0.14, "Pd": -0.29}, {"Zr": -0.13, "Pd": -0.28}]}, "ground_state": {"method": "r²SCAN", "program": "dft", "energy_above_hull_meV_per_atom": 0, "magnetic_order": "none"}, "notes_on_the_results": {"notes": ["Another cut of this face gives 1.98 J/m², as the mean of its two sides.", "Another cut of this face gives 2.04 J/m²."]}, "run_times": {"this_property": ["The learned potential PET-OMat, first guess at the structure, which DFT may not use (12 atoms): 8 s on 4 vCPUs (Intel Xeon).", "The learned potential PET-OMat, screening and relaxations of candidate slabs, 3 runs (at most 112 atoms): from 58 s (1 face) to 3.5 min (15 faces) on 16 vCPUs, summing to 5.5 min.", "r²SCAN relaxation in a fixed cell, 7 runs (cell with vacuum): from 15 s (24 atoms, 64 k-points, 4 steps) to 5.5 min (48 atoms, 22 k-points, 8 steps) on 16 vCPUs, summing to 19 min.", "r²SCAN single point (12 atoms, 289 k-points, cell with vacuum): 84 s on 4 vCPUs (Intel Xeon).", "r²SCAN single point, 11 runs: from 7 s (12 atoms, 867 k-points) to 3.6 min (96 atoms, 34 k-points, cell with vacuum) on 16 vCPUs, summing to 14 min.", "Together these used 10 vCPU-hours.", "These runs were for 7 cuts of its faces together."]}}